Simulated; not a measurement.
{"formula": "InAlSnF6", "space_group": "Cm", "property": "electric field gradients and quadrupole couplings", "method": {"name": "r²SCAN+rVV10", "program": "dft", "known_error": "In our tests on 74 crystals, 83 quadrupole couplings of various elements lay typically 10% from the measured ones, and within 25% four times in five, though small ones can be far off."}, "notes": ["The gradients are for atoms at rest. Vzz is the tensor's principal value of largest size. A coupling is the size of eQVzz/h, for the isotope's tabulated quadrupole moment Q (Stone, IAEA, INDC(NDS)-0833, 2021). A site's number counts its element's sites in the structure's order.", "Spin–orbit coupling is left out, which can move the gradients at and beside In and Sn. In our tests it moved some heavy elements' by next to nothing, and Bi's in Bi₂Se₃ by over half.", "The remaining notes are on the crystal's structure and ground state.", "The gap of a halide in r²SCAN+rVV10 is typically 25 to 35% too narrow, by our tests."], "caution": "Some of these results are doubtful; see the notes after them.", "structure": {"cell": {"a": 9.117, "b": 6.019, "c": 4.92, "beta": 90.42}, "sites": [["In", "2a", 0, 0, 0], ["Al", "2a", 0.3351, 0, 0.4335], ["Sn", "2a", 0.6603, 0, 0.5322], ["F", "2a", 0.2013, 0, 0.6907], ["F", "2a", 0.4958, 0, 0.2008], ["F", "4b", 0.2395, 0.2162, 0.2507], ["F", "4b", 0.4477, 0.2078, 0.6101]], "relaxed_in": "r²SCAN+rVV10", "starting_structure": "a calculated one from the Alexandria database"}, "values": {"sites": {"In": {"Vzz_1e21_V_per_m2": -5.8, "asymmetry": 0.21, "isotope": "115In", "quadrupole_coupling_size_MHz": 108, "highest_NQR_line_MHz": 18.0}, "Al": {"Vzz_1e21_V_per_m2": -0.47, "asymmetry": 0.49, "Vzz_axis": "at 34° to its shortest bond (to F)", "isotope": "27Al", "quadrupole_coupling_size_MHz": 1.66, "highest_NQR_line_MHz": 0.476}, "Sn": {"Vzz_1e21_V_per_m2": -14.7, "asymmetry": 0.03}, "F1": {"Vzz_1e21_V_per_m2": 8.22, "asymmetry": 0.36}, "F2": {"Vzz_1e21_V_per_m2": -6.89, "asymmetry": 0.83}, "F3": {"Vzz_1e21_V_per_m2": 6.38, "asymmetry": 0.65}, "F4": {"Vzz_1e21_V_per_m2": -6.4, "asymmetry": 0.53}}}, "ground_state": {"method": "r²SCAN+rVV10", "program": "dft", "energy_above_hull_meV_per_atom": 93, "magnetic_order": "none"}, "notes_on_the_results": {"notes": ["By Löwdin's projections, Al's p orbital along the axis of Vzz holds 0.40 electrons, and the two across it 0.38 each on average. These counts move charge from anions to cations, so they compare only between sites with like neighbours, and to about 0.03 electron. In our tests an imbalance of under 0.2 electron followed the gradient poorly.", "Where the asymmetry is near 1, Vzz's sign and axis say little.", "The remaining notes are on the crystal's structure and ground state.", "The crystal's relaxation began in space group P1 with 9 atoms in the primitive cell, and ended within 0.03 Å of the higher symmetry of space group Cm."]}, "run_times": {"this_property": ["r²SCAN+rVV10 single point with electric field gradients (9 atoms, 288 k-points): 10 s on 16 vCPUs (AMD EPYC).", "r²SCAN+rVV10 single point (9 atoms, 288 k-points): 16 s on 16 vCPUs (AMD EPYC).", "Together these used 6.9 vCPU-minutes."]}}